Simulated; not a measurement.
{"formula": "ZnSeO3", "space_group": "Pbca", "property": "infrared spectrum", "method": {"name": "r²SCAN, from the harmonic vibrations at Γ and the Born charges", "program": "dft", "known_error": "In our tests of r²SCAN on 200 measured infrared and Raman lines of 41 crystals, half of the frequencies were within 1.6% and nine in ten within 7%, soft ones worst, but no intensity was compared with a measurement."}, "notes": ["By symmetry, the optical modes are 15Ag + 15B1g + 15B2g + 15B3g, seen in Raman spectra alone; 14B1u + 14B2u + 14B3u, seen in infrared spectra alone; and 15Au, seen in neither.", "Only a few kinds of bond are examined in naming a mode's motion, so it may also stretch others.", "The lines are at their harmonic, transverse frequencies. Stability away from Γ wasn't calculated. Intensities are areas, averaged over directions and for a mole of the formula as it's written. A relative one has the largest as 100, and is null where symmetry forbids the line. Brackets give the direction of the field that is absorbed. Only the main shares of the kinetic energy are given.", "The remaining notes are on the crystal's structure and ground state.", "The gap in r²SCAN is typically 20 to 30% too narrow, by our tests."], "caution": "Some of these results are doubtful; see the notes after them.", "values": {"infrared_active_lines": 42, "strongest_line_cm-1": 717, "its_intensity_km_per_mol": 337, "total_intensity_km_per_mol": 2593, "highest_polar_longitudinal_frequency_cm-1": 863, "lines": [{"frequency_cm-1": 43, "symmetry": "B1u (∥ c)", "relative_intensity": 0, "raman_active": false, "kinetic_energy": "Se 47%, Zn 31%, O 22%", "motion": "shifts SeO₃ groups"}, {"frequency_cm-1": 45, "symmetry": "Au", "relative_intensity": null, "raman_active": false, "kinetic_energy": "Zn 45%, Se 29%, O 26%"}, {"frequency_cm-1": 58, "symmetry": "B2g", "relative_intensity": null, "raman_active": true, "kinetic_energy": "Se 43%, Zn 32%, O 25%", "motion": "shifts SeO₃ groups"}, {"frequency_cm-1": 67, "symmetry": "B2u (∥ b)", "relative_intensity": 0, "raman_active": false, "kinetic_energy": "Zn 64%, Se 25%"}, {"frequency_cm-1": 77, "symmetry": "Au", "relative_intensity": null, "raman_active": false, "kinetic_energy": "Se 46%, Zn 37%, O 17%", "motion": "shifts SeO₃ groups"}, {"frequency_cm-1": 79, "symmetry": "B3g", "relative_intensity": null, "raman_active": true, "kinetic_energy": "O 46%, Se 41%", "motion": "shifts SeO₃ groups"}, {"frequency_cm-1": 83, "symmetry": "Ag", "relative_intensity": null, "raman_active": true, "kinetic_energy": "Zn 53%, Se 32%"}, {"frequency_cm-1": 92, "symmetry": "B1u (∥ c)", "relative_intensity": 0, "raman_active": false, "kinetic_energy": "Zn 64%, Se 28%"}, {"frequency_cm-1": 96, "symmetry": "B3g", "relative_intensity": null, "raman_active": true, "kinetic_energy": "Zn 52%, Se 36%"}, {"frequency_cm-1": 98, "symmetry": "B1g", "relative_intensity": null, "raman_active": true, "kinetic_energy": "Zn 49%, O 43%"}, {"frequency_cm-1": 99, "symmetry": "B3u (∥ a)", "relative_intensity": 9, "raman_active": false, "kinetic_energy": "Zn 50%, Se 30%, O 21%"}, {"frequency_cm-1": 105, "symmetry": "B2g", "relative_intensity": null, "raman_active": true, "kinetic_energy": "O 60%, Zn 34%"}, {"frequency_cm-1": 105, "symmetry": "Ag", "relative_intensity": null, "raman_active": true, "kinetic_energy": "Se 43%, Zn 34%, O 23%", "motion": "shifts SeO₃ groups"}, {"frequency_cm-1": 115, "symmetry": "B1g", "relative_intensity": null, "raman_active": true, "kinetic_energy": "Zn 58%, O 29%"}, {"frequency_cm-1": 117, "symmetry": "Ag", "relative_intensity": null, "raman_active": true, "kinetic_energy": "Zn 42%, Se 33%, O 25%"}, {"frequency_cm-1": 120, "symmetry": "B1g", "relative_intensity": null, "raman_active": true, "kinetic_energy": "Se 53%, Zn 31%, O 16%", "motion": "shifts SeO₃ groups"}, {"frequency_cm-1": 121, "symmetry": "B2g", "relative_intensity": null, "raman_active": true, "kinetic_energy": "Se 46%, Zn 29%, O 25%"}, {"frequency_cm-1": 123, "symmetry": "B2u (∥ b)", "relative_intensity": 0, "raman_active": false, "kinetic_energy": "Zn 51%, O 32%, Se 17%"}, {"frequency_cm-1": 125, "symmetry": "B3u (∥ a)", "relative_intensity": 10, "raman_active": false, "kinetic_energy": "O 39%, Zn 35%, Se 26%"}, {"frequency_cm-1": 126, "symmetry": "B3g", "relative_intensity": null, "raman_active": true, "kinetic_energy": "Zn 42%, O 37%, Se 22%"}, {"frequency_cm-1": 129, "symmetry": "B2u (∥ b)", "relative_intensity": 4, "raman_active": false, "kinetic_energy": "O 68%, Zn 24%", "motion": "turns SeO₃ groups"}, {"frequency_cm-1": 131, "symmetry": "Au", "relative_intensity": null, "raman_active": false, "kinetic_energy": "Se 65%, O 27%", "motion": "shifts SeO₃ groups"}, {"frequency_cm-1": 132, "symmetry": "B3g", "relative_intensity": null, "raman_active": true, "kinetic_energy": "Zn 58%, Se 24%, O 18%"}, {"frequency_cm-1": 135, "symmetry": "B2g", "relative_intensity": null, "raman_active": true, "kinetic_energy": "Se 38%, Zn 34%, O 27%"}, {"frequency_cm-1": 139, "symmetry": "B1g", "relative_intensity": null, "raman_active": true, "kinetic_energy": "Se 52%, Zn 28%, O 21%", "motion": "shifts SeO₃ groups"}, {"frequency_cm-1": 143, "symmetry": "B1u (∥ c)", "relative_intensity": 0, "raman_active": false, "kinetic_energy": "O 57%, Zn 22%, Se 21%"}, {"frequency_cm-1": 146, "symmetry": "Ag", "relative_intensity": null, "raman_active": true, "kinetic_energy": "O 42%, Zn 38%, Se 20%"}, {"frequency_cm-1": 147, "symmetry": "B2u (∥ b)", "relative_intensity": 4, "raman_active": false, "kinetic_energy": "O 52%, Se 37%"}, {"frequency_cm-1": 148, "symmetry": "B3u (∥ a)", "relative_intensity": 11, "raman_active": false, "kinetic_energy": "Se 53%, Zn 29%, O 18%", "motion": "shifts SeO₃ groups"}, {"frequency_cm-1": 153, "symmetry": "B1u (∥ c)", "relative_intensity": 3, "raman_active": false, "kinetic_energy": "O 65%, Se 23%", "motion": "turns SeO₃ groups"}, {"frequency_cm-1": 158, "symmetry": "Au", "relative_intensity": null, "raman_active": false, "kinetic_energy": "Zn 63%, O 24%"}, {"frequency_cm-1": 159, "symmetry": "B1g", "relative_intensity": null, "raman_active": true, "kinetic_energy": "O 62%, Zn 26%"}, {"frequency_cm-1": 162, "symmetry": "B3g", "relative_intensity": null, "raman_active": true, "kinetic_energy": "Zn 37%, Se 32%, O 31%"}, {"frequency_cm-1": 162, "symmetry": "Au", "relative_intensity": null, "raman_active": false, "kinetic_energy": "O 57%, Zn 33%"}, {"frequency_cm-1": 166, "symmetry": "B2u (∥ b)", "relative_intensity": 0, "raman_active": false, "kinetic_energy": "Se 54%, O 25%, Zn 21%", "motion": "shifts SeO₃ groups"}, {"frequency_cm-1": 166, "symmetry": "B2g", "relative_intensity": null, "raman_active": true, "kinetic_energy": "Zn 48%, O 31%, Se 21%"}, {"frequency_cm-1": 167, "symmetry": "B3u (∥ a)", "relative_intensity": 0, "raman_active": false, "kinetic_energy": "O 49%, Zn 34%, Se 17%"}, {"frequency_cm-1": 168, "symmetry": "Ag", "relative_intensity": null, "raman_active": true, "kinetic_energy": "Zn 46%, Se 30%, O 24%"}, {"frequency_cm-1": 179, "symmetry": "Au", "relative_intensity": null, "raman_active": false, "kinetic_energy": "Zn 65%, Se 18%, O 17%"}, {"frequency_cm-1": 189, "symmetry": "B3u (∥ a)", "relative_intensity": 18, "raman_active": false, "kinetic_energy": "Zn 67%, O 17%, Se 16%"}, {"frequency_cm-1": 191, "symmetry": "B1g", "relative_intensity": null, "raman_active": true, "kinetic_energy": "Se 64%, O 20%, Zn 16%", "motion": "shifts SeO₃ groups"}, {"frequency_cm-1": 204, "symmetry": "B2g", "relative_intensity": null, "raman_active": true, "kinetic_energy": "O 38%, Se 31%, Zn 31%"}, {"frequency_cm-1": 205, "symmetry": "B1u (∥ c)", "relative_intensity": 11, "raman_active": false, "kinetic_energy": "Zn 55%, O 29%, Se 16%"}, {"frequency_cm-1": 207, "symmetry": "B1u (∥ c)", "relative_intensity": 7, "raman_active": false, "kinetic_energy": "Zn 44%, O 30%, Se 26%"}, {"frequency_cm-1": 209, "symmetry": "B2u (∥ b)", "relative_intensity": 13, "raman_active": false, "kinetic_energy": "Zn 46%, Se 31%, O 23%"}, {"frequency_cm-1": 211, "symmetry": "B3g", "relative_intensity": null, "raman_active": true, "kinetic_energy": "O 81%", "motion": "turns SeO₃ groups"}, {"frequency_cm-1": 213, "symmetry": "Ag", "relative_intensity": null, "raman_active": true, "kinetic_energy": "O 73%, Zn 24%", "motion": "turns SeO₃ groups"}, {"frequency_cm-1": 222, "symmetry": "B2g", "relative_intensity": null, "raman_active": true, "kinetic_energy": "Zn 55%, O 23%, Se 21%"}, {"frequency_cm-1": 224, "symmetry": "Au", "relative_intensity": null, "raman_active": false, "kinetic_energy": "O 80%", "motion": "turns SeO₃ groups"}, {"frequency_cm-1": 224, "symmetry": "Ag", "relative_intensity": null, "raman_active": true, "kinetic_energy": "O 53%, Se 26%, Zn 20%"}, {"frequency_cm-1": 225, "symmetry": "B1g", "relative_intensity": null, "raman_active": true, "kinetic_energy": "Zn 63%, O 26%"}, {"frequency_cm-1": 231, "symmetry": "B3u (∥ a)", "relative_intensity": 1, "raman_active": false, "kinetic_energy": "O 83%", "motion": "turns SeO₃ groups"}, {"frequency_cm-1": 234, "symmetry": "B3g", "relative_intensity": null, "raman_active": true, "kinetic_energy": "Zn 39%, Se 33%, O 28%"}, {"frequency_cm-1": 267, "symmetry": "B1g", "relative_intensity": null, "raman_active": true, "kinetic_energy": "O 77%, Se 17%", "motion": "turns SeO₃ groups"}, {"frequency_cm-1": 277, "symmetry": "B3u (∥ a)", "relative_intensity": 9, "raman_active": false, "kinetic_energy": "O 40%, Se 32%, Zn 28%"}, {"frequency_cm-1": 278, "symmetry": "Ag", "relative_intensity": null, "raman_active": true, "kinetic_energy": "O 40%, Se 37%, Zn 23%"}, {"frequency_cm-1": 279, "symmetry": "B3g", "relative_intensity": null, "raman_active": true, "kinetic_energy": "O 53%, Se 33%"}, {"frequency_cm-1": 281, "symmetry": "Au", "relative_intensity": null, "raman_active": false, "kinetic_energy": "O 56%, Se 31%"}, {"frequency_cm-1": 291, "symmetry": "B2u (∥ b)", "relative_intensity": 1, "raman_active": false, "kinetic_energy": "O 69%, Zn 17%"}, {"frequency_cm-1": 299, "symmetry": "B1u (∥ c)", "relative_intensity": 0, "raman_active": false, "kinetic_energy": "O 63%, Se 25%"}, {"frequency_cm-1": 302, "symmetry": "B2g", "relative_intensity": null, "raman_active": true, "kinetic_energy": "O 54%, Zn 25%, Se 21%"}, {"frequency_cm-1": 315, "symmetry": "Au", "relative_intensity": null, "raman_active": false, "kinetic_energy": "O 81%"}, {"frequency_cm-1": 320, "symmetry": "B2u (∥ b)", "relative_intensity": 60, "raman_active": false, "kinetic_energy": "O 79%, Zn 17%", "motion": "stretches Zn–O"}, {"frequency_cm-1": 326, "symmetry": "B1u (∥ c)", "relative_intensity": 4, "raman_active": false, "kinetic_energy": "O 81%"}, {"frequency_cm-1": 335, "symmetry": "B3u (∥ a)", "relative_intensity": 0, "raman_active": false, "kinetic_energy": "O 94%"}, {"frequency_cm-1": 339, "symmetry": "Ag", "relative_intensity": null, "raman_active": true, "kinetic_energy": "O 85%", "motion": "bends SeO₃ groups"}, {"frequency_cm-1": 340, "symmetry": "B2g", "relative_intensity": null, "raman_active": true, "kinetic_energy": "O 83%"}, {"frequency_cm-1": 349, "symmetry": "B3g", "relative_intensity": null, "raman_active": true, "kinetic_energy": "O 72%, Se 17%", "motion": "bends SeO₃ groups"}, {"frequency_cm-1": 354, "symmetry": "B1g", "relative_intensity": null, "raman_active": true, "kinetic_energy": "O 78%"}, {"frequency_cm-1": 366, "symmetry": "B3u (∥ a)", "relative_intensity": 9, "raman_active": false, "kinetic_energy": "O 88%", "motion": "bends SeO₃ groups"}, {"frequency_cm-1": 372, "symmetry": "Au", "relative_intensity": null, "raman_active": false, "kinetic_energy": "O 83%", "motion": "stretches Zn–O"}, {"frequency_cm-1": 383, "symmetry": "Ag", "relative_intensity": null, "raman_active": true, "kinetic_energy": "O 82%", "motion": "stretches Zn–O"}, {"frequency_cm-1": 390, "symmetry": "B2g", "relative_intensity": null, "raman_active": true, "kinetic_energy": "O 89%", "motion": "bends SeO₃ groups"}, {"frequency_cm-1": 395, "symmetry": "B1u (∥ c)", "relative_intensity": 3, "raman_active": false, "kinetic_energy": "O 82%", "motion": "bends SeO₃ groups"}, {"frequency_cm-1": 401, "symmetry": "B3g", "relative_intensity": null, "raman_active": true, "kinetic_energy": "O 77%, Zn 16%", "motion": "stretches Zn–O"}, {"frequency_cm-1": 406, "symmetry": "B1g", "relative_intensity": null, "raman_active": true, "kinetic_energy": "O 88%", "motion": "bends SeO₃ groups"}, {"frequency_cm-1": 412, "symmetry": "B2u (∥ b)", "relative_intensity": 0, "raman_active": false, "kinetic_energy": "O 81%", "motion": "bends SeO₃ groups"}, {"frequency_cm-1": 423, "symmetry": "Ag", "relative_intensity": null, "raman_active": true, "kinetic_energy": "O 95%", "motion": "bends SeO₃ groups"}, {"frequency_cm-1": 428, "symmetry": "B3g", "relative_intensity": null, "raman_active": true, "kinetic_energy": "O 95%", "motion": "bends SeO₃ groups"}, {"frequency_cm-1": 435, "symmetry": "B1g", "relative_intensity": null, "raman_active": true, "kinetic_energy": "O 93%", "motion": "bends SeO₃ groups"}, {"frequency_cm-1": 450, "symmetry": "B2g", "relative_intensity": null, "raman_active": true, "kinetic_energy": "O 96%", "motion": "bends SeO₃ groups"}, {"frequency_cm-1": 471, "symmetry": "B2u (∥ b)", "relative_intensity": 16, "raman_active": false, "kinetic_energy": "O 95%", "motion": "bends SeO₃ groups"}, {"frequency_cm-1": 475, "symmetry": "B3u (∥ a)", "relative_intensity": 3, "raman_active": false, "kinetic_energy": "O 95%", "motion": "bends SeO₃ groups"}, {"frequency_cm-1": 497, "symmetry": "Au", "relative_intensity": null, "raman_active": false, "kinetic_energy": "O 94%", "motion": "bends SeO₃ groups"}, {"frequency_cm-1": 504, "symmetry": "B1u (∥ c)", "relative_intensity": 13, "raman_active": false, "kinetic_energy": "O 95%", "motion": "bends SeO₃ groups"}, {"frequency_cm-1": 515, "symmetry": "B3u (∥ a)", "relative_intensity": 87, "raman_active": false, "kinetic_energy": "O 77%, Se 16%", "motion": "bends SeO₃ groups"}, {"frequency_cm-1": 516, "symmetry": "B1u (∥ c)", "relative_intensity": 34, "raman_active": false, "kinetic_energy": "O 87%", "motion": "bends SeO₃ groups"}, {"frequency_cm-1": 518, "symmetry": "B2u (∥ b)", "relative_intensity": 12, "raman_active": false, "kinetic_energy": "O 84%", "motion": "bends SeO₃ groups"}, {"frequency_cm-1": 519, "symmetry": "Ag", "relative_intensity": null, "raman_active": true, "kinetic_energy": "O 85%", "motion": "bends SeO₃ groups"}, {"frequency_cm-1": 520, "symmetry": "Au", "relative_intensity": null, "raman_active": false, "kinetic_energy": "O 84%", "motion": "bends SeO₃ groups"}, {"frequency_cm-1": 539, "symmetry": "B3g", "relative_intensity": null, "raman_active": true, "kinetic_energy": "O 89%", "motion": "bends SeO₃ groups"}, {"frequency_cm-1": 539, "symmetry": "B1g", "relative_intensity": null, "raman_active": true, "kinetic_energy": "O 88%", "motion": "bends SeO₃ groups"}, {"frequency_cm-1": 544, "symmetry": "B2g", "relative_intensity": null, "raman_active": true, "kinetic_energy": "O 87%", "motion": "bends SeO₃ groups"}, {"frequency_cm-1": 660, "symmetry": "Au", "relative_intensity": null, "raman_active": false, "kinetic_energy": "O 82%, Se 17%", "motion": "stretches Se–O antisymmetrically"}, {"frequency_cm-1": 663, "symmetry": "B1u (∥ c)", "relative_intensity": 50, "raman_active": false, "kinetic_energy": "O 82%, Se 18%", "motion": "stretches Se–O antisymmetrically"}, {"frequency_cm-1": 671, "symmetry": "Ag", "relative_intensity": null, "raman_active": true, "kinetic_energy": "O 85%", "motion": "stretches Se–O antisymmetrically"}, {"frequency_cm-1": 674, "symmetry": "B2u (∥ b)", "relative_intensity": 87, "raman_active": false, "kinetic_energy": "O 83%, Se 16%", "motion": "stretches Se–O antisymmetrically"}, {"frequency_cm-1": 676, "symmetry": "B1g", "relative_intensity": null, "raman_active": true, "kinetic_energy": "O 84%, Se 15%", "motion": "stretches Se–O antisymmetrically"}, {"frequency_cm-1": 681, "symmetry": "B2g", "relative_intensity": null, "raman_active": true, "kinetic_energy": "O 84%, Se 16%", "motion": "stretches Se–O antisymmetrically"}, {"frequency_cm-1": 685, "symmetry": "B3u (∥ a)", "relative_intensity": 97, "raman_active": false, "kinetic_energy": "O 85%", "motion": "stretches Se–O antisymmetrically"}, {"frequency_cm-1": 694, "symmetry": "B3g", "relative_intensity": null, "raman_active": true, "kinetic_energy": "O 86%", "motion": "stretches Se–O antisymmetrically"}, {"frequency_cm-1": 699, "symmetry": "B1u (∥ c)", "relative_intensity": 15, "raman_active": false, "kinetic_energy": "O 84%, Se 16%", "motion": "stretches Se–O antisymmetrically"}, {"frequency_cm-1": 716, "symmetry": "Au", "relative_intensity": null, "raman_active": false, "kinetic_energy": "O 83%, Se 17%", "motion": "stretches Se–O antisymmetrically"}, {"frequency_cm-1": 717, "symmetry": "B2u (∥ b)", "relative_intensity": 100, "raman_active": false, "kinetic_energy": "O 85%", "motion": "stretches Se–O antisymmetrically"}, {"frequency_cm-1": 741, "symmetry": "B3u (∥ a)", "relative_intensity": 5, "raman_active": false, "kinetic_energy": "O 81%, Se 19%", "motion": "stretches Se–O antisymmetrically"}, {"frequency_cm-1": 744, "symmetry": "B3g", "relative_intensity": null, "raman_active": true, "kinetic_energy": "O 85%, Se 15%", "motion": "stretches Se–O antisymmetrically"}, {"frequency_cm-1": 748, "symmetry": "Ag", "relative_intensity": null, "raman_active": true, "kinetic_energy": "O 83%, Se 17%", "motion": "stretches Se–O antisymmetrically"}, {"frequency_cm-1": 786, "symmetry": "B2g", "relative_intensity": null, "raman_active": true, "kinetic_energy": "O 87%", "motion": "stretches Se–O antisymmetrically"}, {"frequency_cm-1": 794, "symmetry": "B3u (∥ a)", "relative_intensity": 22, "raman_active": false, "kinetic_energy": "O 90%", "motion": "stretches Se–O symmetrically"}, {"frequency_cm-1": 798, "symmetry": "Au", "relative_intensity": null, "raman_active": false, "kinetic_energy": "O 90%", "motion": "stretches Se–O symmetrically"}, {"frequency_cm-1": 810, "symmetry": "B1g", "relative_intensity": null, "raman_active": true, "kinetic_energy": "O 91%", "motion": "stretches Se–O"}, {"frequency_cm-1": 811, "symmetry": "B1u (∥ c)", "relative_intensity": 7, "raman_active": false, "kinetic_energy": "O 89%", "motion": "stretches Se–O"}, {"frequency_cm-1": 817, "symmetry": "Ag", "relative_intensity": null, "raman_active": true, "kinetic_energy": "O 92%", "motion": "stretches Se–O symmetrically"}, {"frequency_cm-1": 823, "symmetry": "B3g", "relative_intensity": null, "raman_active": true, "kinetic_energy": "O 91%", "motion": "stretches Se–O"}, {"frequency_cm-1": 825, "symmetry": "B2g", "relative_intensity": null, "raman_active": true, "kinetic_energy": "O 90%", "motion": "stretches Se–O"}, {"frequency_cm-1": 825, "symmetry": "B2u (∥ b)", "relative_intensity": 37, "raman_active": false, "kinetic_energy": "O 89%", "motion": "stretches Se–O"}, {"frequency_cm-1": 862, "symmetry": "B1g", "relative_intensity": null, "raman_active": true, "kinetic_energy": "O 85%", "motion": "stretches Se–O"}]}, "structure": {"cell": {"a": 6.222, "b": 11.983, "c": 7.246}, "sites": [["Zn", "8c", 0.1344, 0.0953, 0.1083], ["Se", "8c", 0.1098, 0.1425, 0.5439], ["O", "8c", 0.0185, 0.5933, 0.153], ["O", "8c", 0.1585, 0.5654, 0.5292], ["O", "8c", 0.1996, 0.233, 0.9666]], "relaxed_in": "r²SCAN", "starting_structure": "a measured one from the Crystallography Open Database"}, "ground_state": {"method": "r²SCAN", "program": "dft", "energy_above_hull_meV_per_atom": 0, "magnetic_order": "none"}, "notes_on_the_results": {"notes": ["The second strongest line, at 685 cm⁻¹, is 97% as strong as the strongest, so a small error could make them change places.", "The Born charges, as means over directions and each element's atoms, are 2.41 for Zn, 2.76 for Se and −1.72 for O. A line's dipole needn't follow from the mean Born charges, since their principal values run from 1.54 to 3.56 for Se and from −3.01 to −0.89 for O.", "The remaining notes are on the crystal's structure and ground state.", "Only estimates put some other structures of this formula higher, so one may still be lower. They rest partly on a stored DFT result in the DFT code's r²SCAN+rVV10, shifted by a fit to the scale of the DFT code's r²SCAN, and partly on a structure that a learned potential relaxed, and DFT didn't."]}, "run_times": {"this_property": ["r²SCAN DFPT Γ-point phonons, permittivity and Born charges with their ground state (40 atoms, 18 k-points, further k-points of its own for the field's response): 2.0 min on 16 vCPUs (AMD EPYC)."]}}